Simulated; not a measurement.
{"property": "core-level binding energies and their shifts (XPS)", "surface": "bare Cu(100)", "species": "Si2H6 (disilane), after a reaction on the surface. It is split into 2 × SiH3 (bonded to the surface's Cu). Within the adsorbate 1 Si–Si bond opened.", "structure_from": "r²SCAN+rVV10 in our DFT code relaxed it, after a search with a learned potential. That search was for the whole adsorbate and met this product on the way, so other products may lie lower, and the barrier to it wasn't calculated. In that functional it lies at -2.40 eV from the clean slab and the free adsorbate.", "slab": "The slab was cut from the bulk crystal, with 4 atomic layers. The lowest 2 are held at the bulk's places. Here its cell has 64 Cu, 2 Si and 6 H in all, on 1.01 nm², which makes 0.99 of the added species per nm².", "definition": "A binding energy is the energy that takes one electron out of that atom's core shell, with the other electrons relaxed and the nuclei held, as in the main line of an X-ray photoelectron spectrum (XPS). It counts from the Fermi level. For a shift from a gas, the clean face's work function is added. A shift is this line less the other, so that a positive one is a higher binding energy. Its initial-state part is the change in the depth of the shell's Kohn–Sham level without a hole, and its final-state part is the rest, which is negative where the hole is better screened. Satellites, multiplets and vibrations are left out.", "method": "Plane-wave PAW DFT in VASP 6.6.1, in r²SCAN, RPBE and PBEsol, all on that one structure, with a cutoff of 450 eV, real-space projectors, Gaussian smearing of 0.15 eV, a shifted 4×4 mesh, and the Coulomb kernel cut off across the vacuum. The PAW files are Cu, Si_GW and H. Each energy is the difference of two self-consistent total energies, with and without the hole (ΔSCF). The hole is spherical and has no spin, and the rest of the core is frozen. The runs have no spin. The electron goes to the Fermi level. Our own classical correction, for a charge and its mirror image with the calculated dipole, takes out the repulsion of the hole's periodic images. Charges are Bader's, from critic2, and count the hole's own. They're only a rough guide to a shift, since a hole makes its atom's basin swell, and the border between two atoms of one element moves easily. So a species' gain of Bader electrons overstates what the hole draws from the slab, most of all where its atom is bonded to the surface. A bond here is a distance within about 0.4 Å of the sum of two covalent radii. For H that is 0.3 Å, so a line's fragment may be named without an H that bridges to the surface.", "scale": "The calculation gives only differences, so each functional is made to match one measured line of each element, which no shift depends on: Si 2p3/2 at 107.1 eV in SiH4 gas (our estimate from the 107.3 eV that Ozaki et al., 2016 give for Si 2p, which we take for the doublet's centre); Cu 2p3/2 at 932.7 eV from the Fermi level in copper (as given by the X-Ray Data Booklet).", "known_errors": "Our lab check was on faces of metals, clean and with atoms or small molecules. r²SCAN missed 19 measured shifts of the substrate's own top atoms by 0.07 eV on average, or 20% of their mean size (RPBE by 0.06 eV and PBEsol by 0.06 eV), and by 0.1 at most, and had the right sign in 15 of the 15 of 0.2 eV or more. It missed 34 binding energies by 0.20 eV on average, or 0.05% (RPBE by 0.26 eV and PBEsol by 0.27 eV), and by 0.7 at most. In a change of those from one species or surface to another it missed by 0.29 eV, or 23% of the changes' mean size. That met our own marks. It had no case like this one, with such a species on this sort of substrate, so these values' errors may be larger. On the molecules by which we chose the PAW files, r²SCAN's shifts differed on average from those of all-electron PySCF, whose whole core relaxes, by 0.18 eV for Si (7%; 6 molecules; 0.11 eV in the final-state part alone) and 0.09 eV for Cu (16%; 3 molecules; 0.10 eV in the final-state part alone). In tests on Al, Cu or Ru, a line moved by 0.02 eV on average and 0.07 at most with the holes twice as far apart, at the same coverage (6 holes, in PBEsol); by 0.01 eV on average and 0.02 at most with a finer k-mesh (6 holes, in PBEsol); by 0.04 eV on average and 0.14 at most with a cutoff of 600 eV and exact projectors (6 holes, in r²SCAN). At the top of a tall species the holes' distance moved one by 0.11 eV. No thicker slab of a metal was tested. No shift of a surface species from a free molecule was checked against measurements, and such a one also has the error of the face's vacuum level. The lines are for this coverage, and include the field of the species in the other cells. In three PBEsol tests outside metals, a quarter of the coverage moved a line by 0.14 to 0.37 eV, or 14 to 27% of the species' change to the vacuum level. A line also depends on its structure: bonds 0.02 Å shorter moved one molecule's Hf 4f by 0.22 eV.", "substrate": {"about": "Its own lines are of a hole in a supercell of 64 atoms of the bulk crystal, at the slab's calculated lattice. The scales' crystals have lattices of their own, so even a pure metal's line can differ a little from the one that sets its scale.", "binding_energy_eV": {"Cu 2p3/2": {"r²SCAN": 932.8, "RPBE": 932.81, "PBEsol": 932.81}}, "clean_face's_work_function_eV": {"r²SCAN": 4.59, "RPBE": 4.37, "PBEsol": 4.68}, "work_function_with_the_species_in_r²SCAN_eV": 4.46}, "lines": [{"line": "Si 2p3/2", "atom": "Si1", "which_is": "Si in SiH3, bonded to 3 H, and to 4 Cu of the surface", "atoms_like_it_with_itself": 2, "bond_lengths_ang": {"H": [1.49, 1.61, 1.62], "surface Cu": [2.39, 2.39, 2.4, 2.44]}, "height_over_the_clean_face's_outermost_heavy_atom_ang": 1.6, "binding_energy_eV": {"r²SCAN": 99.97, "RPBE": 100.01, "PBEsol": 100.03}, "shifts": [{"from": "free Si2H6's Si bonded to 3 H and Si", "eV": {"r²SCAN": -2.02, "RPBE": -2.19, "PBEsol": -1.91}, "initial-state_part_in_r²SCAN_eV": 1.11, "final-state_part_in_r²SCAN_eV": -3.13}], "in_r²SCAN": {"bader_charge_without_and_with_the_hole_e": [1.63, 0.61], "species'_gain_of_bader_electrons_with_the_hole": 1.06, "correction_for_the_hole's_images_already_included_eV": 0.0}}, {"line": "Cu 2p3/2", "atom": "Cu2", "which_is": "surface Cu bonded to H and 8 Cu, and to Si of the species", "atoms_like_it_with_itself": 4, "bond_lengths_ang": {"H": [1.68], "Cu": "2.46 to 2.72", "species Si": [2.39]}, "height_over_the_clean_face's_outermost_heavy_atom_ang": 0.1, "binding_energy_eV": {"r²SCAN": 933.02, "RPBE": 933.03, "PBEsol": 933.04}, "shifts": [{"from": "the substrate's own line", "eV": {"r²SCAN": 0.22, "RPBE": 0.22, "PBEsol": 0.23}, "initial-state_part_in_r²SCAN_eV": 0.16, "final-state_part_in_r²SCAN_eV": 0.06}], "in_r²SCAN": {"bader_charge_without_and_with_the_hole_e": [0.07, 0.56], "correction_for_the_hole's_images_already_included_eV": 0.0}}, {"line": "Cu 2p3/2", "atom": "Cu3", "which_is": "surface Cu bonded to 8 Cu, and to 2 Si of the species", "atoms_like_it_with_itself": 1, "bond_lengths_ang": {"Cu": "2.49 to 2.56", "species Si": [2.4, 2.4]}, "height_over_the_clean_face's_outermost_heavy_atom_ang": 0.1, "binding_energy_eV": {"r²SCAN": 933.2, "RPBE": 933.2, "PBEsol": 933.2}, "shifts": [{"from": "the substrate's own line", "eV": {"r²SCAN": 0.4, "RPBE": 0.39, "PBEsol": 0.39}, "initial-state_part_in_r²SCAN_eV": 0.43, "final-state_part_in_r²SCAN_eV": -0.03}], "in_r²SCAN": {"bader_charge_without_and_with_the_hole_e": [-0.07, 0.45], "correction_for_the_hole's_images_already_included_eV": 0.0}}, {"line": "Cu 2p3/2", "atom": "Cu4", "which_is": "surface Cu bonded to 8 Cu, and to Si of the species", "atoms_like_it_with_itself": 2, "bond_lengths_ang": {"Cu": "2.49 to 2.57", "species Si": [2.44]}, "height_over_the_clean_face's_outermost_heavy_atom_ang": 0.0, "binding_energy_eV": {"r²SCAN": 932.8, "RPBE": 932.8, "PBEsol": 932.8}, "shifts": [{"from": "the substrate's own line", "eV": {"r²SCAN": 0.0, "RPBE": -0.01, "PBEsol": -0.01}, "initial-state_part_in_r²SCAN_eV": -0.12, "final-state_part_in_r²SCAN_eV": 0.12}], "in_r²SCAN": {"bader_charge_without_and_with_the_hole_e": [-0.03, 0.45], "correction_for_the_hole's_images_already_included_eV": 0.0}}], "agreement_of_the_functionals": {"shifts_whose_sign_they_agree_on": 3, "shifts_whose_sign_they_disagree_on": 0, "other_shifts_within_0.1_eV_of_zero_in_one_or_more": 1, "their_mean_span": "0.08 eV, or 12% of the shifts' mean size"}, "clean_face's_top_atoms'_binding_energies_in_r²SCAN_eV": ["Cu bonded to 8 Cu, 0.0 Å deep: 932.43", "Cu bonded to 12 Cu, 1.7 Å deep: 932.76"], "structure": {"about": "In Å, with z along the outward normal. The atoms with lines are numbered, and the rest of the species and the slab's nearest atoms follow.", "cell_ang": [[10.07, 0.0, 0.0], [0.0, 10.07, 0.0], [0.0, 0.0, 19.0]], "atoms": ["Si1 0.00 0.00 0.00", "Cu2 1.16 -3.90 -1.55", "Cu3 1.26 -1.34 -1.55", "Cu4 -1.23 -1.36 -1.61", "Si 2.52 -2.68 0.00", "H 3.69 -3.79 0.10", "H 2.54 -2.26 1.43", "H 1.35 -3.79 0.12", "H 1.17 1.11 0.12", "H -0.03 -0.42 1.43", "H -1.18 1.11 0.10", "Cu 3.88 -3.88 -1.54", "Cu -1.37 1.21 -1.54", "Cu 1.35 1.22 -1.55", "Cu 3.75 -1.32 -1.61", "Cu -1.29 -3.86 -1.66", "Cu 0.01 -5.11 -3.38", "Cu 1.26 -6.37 -1.66", "Cu -2.50 -2.58 -3.38", "Cu 0.01 -2.60 -3.40", "Cu 0.02 -0.06 -3.35", "Cu -2.51 -0.07 -3.38", "Cu 2.50 -2.62 -3.35", "Cu -3.78 -1.34 -1.67", "Cu 2.51 -0.08 -3.40", "Cu 2.53 -5.09 -3.36", "Cu 3.78 -6.40 -1.66", "Cu -1.26 -6.34 -1.66", "Cu 3.81 1.18 -1.66", "Cu 6.25 1.18 -1.66", "Cu -3.73 -3.86 -1.66", "Cu -1.26 -1.34 -5.17"]}, "run_times": ["the ground state of a slab in VASP, in PBEsol and then RPBE and then r²SCAN (72 atoms): 1,693 s on 16 vCPUs (AMD EPYC).", "a core hole of a slab in VASP, in PBEsol and then RPBE and then r²SCAN, 4 runs (72 atoms): 1,404 to 1,608 s each on 16 vCPUs (AMD EPYC, Intel Xeon)."]}